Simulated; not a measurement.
{"property": "core-level binding energies and their shifts (XPS)", "surface": "bare Ru(0001)", "species": "SiMe3(OEt) (ethoxytrimethylsilane), adsorbed whole. Its O is bonded to 1 Ru of the surface.", "structure_from": "r²SCAN+rVV10 in our DFT code relaxed it, after a search with a learned potential. It's the lowest structure found in which the adsorbate stays whole, but the search also met a lower product of a reaction. In that functional it lies at -1.14 eV from the clean slab and the free adsorbate.", "series": ["Core levels after adsorption of trimethylsilyl compounds, Me3SiX, on bare Ru(0001), changing the group X", "Core levels after adsorption of SiMe3(OEt) on the close-packed faces of bare metals, changing the metal", "Core levels after adsorption of SiMe3(OEt) on the metals, nitrides and oxides that meet in selective deposition, changing the surface", "Core levels after adsorption of SiMe3(OEt) on Ru(0001), changing how the surface is ended"], "slab": "The slab was cut from the bulk crystal, with 4 atomic layers. The lowest 2 are held at the bulk's places. Here its cell has 64 Ru, Si, 5 C, 14 H and O in all, on 1.01 nm², which makes 0.99 of the added species per nm².", "definition": "A binding energy is the energy that takes one electron out of that atom's core shell, with the other electrons relaxed and the nuclei held, as in the main line of an X-ray photoelectron spectrum (XPS). It counts from the Fermi level. For a shift from a gas, the clean face's work function is added. A shift is this line less the other, so that a positive one is a higher binding energy. Its initial-state part is the change in the depth of the shell's Kohn–Sham level without a hole, and its final-state part is the rest, which is negative where the hole is better screened. Satellites, multiplets and vibrations are left out.", "method": "Plane-wave PAW DFT in VASP 6.6.1, in r²SCAN, RPBE and PBEsol, all on that one structure, with a cutoff of 450 eV, real-space projectors, Gaussian smearing of 0.15 eV, a shifted 3×3 mesh, and the Coulomb kernel cut off across the vacuum. The PAW files are Ru, Si_GW, C, H and O. Each energy is the difference of two self-consistent total energies, with and without the hole (ΔSCF). The hole is spherical and has no spin, and the rest of the core is frozen. The runs have no spin. The electron goes to the Fermi level. Our own classical correction, for a charge and its mirror image with the calculated dipole, takes out the repulsion of the hole's periodic images. Charges are Bader's, from critic2, and count the hole's own. They're only a rough guide to a shift, since a hole makes its atom's basin swell, and the border between two atoms of one element moves easily. So a species' gain of Bader electrons overstates what the hole draws from the slab, most of all where its atom is bonded to the surface. A bond here is a distance within about 0.4 Å of the sum of two covalent radii.", "scale": "The calculation gives only differences, so each functional is made to match one measured line of each element, which no shift depends on: Si 2p3/2 at 107.1 eV in SiH4 gas (our estimate from the 107.3 eV that Ozaki et al., 2016 give for Si 2p, which we take for the doublet's centre); O 1s at 539.9 eV in H2O gas (as given by Ozaki et al., 2016); C 1s at 290.84 eV in CH4 gas (as given by Wang and Chong, 2025); Ru 3d5/2 at 280 eV from the Fermi level in ruthenium (as given by the X-Ray Data Booklet).", "known_errors": "Our lab check was on faces of metals, clean and with atoms or small molecules. r²SCAN missed 19 measured shifts of the substrate's own top atoms by 0.07 eV on average, or 20% of their mean size (RPBE by 0.06 eV and PBEsol by 0.06 eV), and by 0.1 at most, and had the right sign in 15 of the 15 of 0.2 eV or more. It missed 34 binding energies by 0.20 eV on average, or 0.05% (RPBE by 0.26 eV and PBEsol by 0.27 eV), and by 0.7 at most. In a change of those from one species or surface to another it missed by 0.29 eV, or 23% of the changes' mean size. That met our own marks. It had no case like this one, with such a species on this sort of substrate, so these values' errors may be larger. On the molecules by which we chose the PAW files, r²SCAN's shifts differed on average from those of all-electron PySCF, whose whole core relaxes, by 0.18 eV for Si (7%; 6 molecules; 0.11 eV in the final-state part alone), 0.03 eV for O (2%; 8 molecules; 0.05 eV in the final-state part alone), 0.05 eV for C (1%; 10 molecules; 0.03 eV in the final-state part alone) and 0.34 eV for Ru (5%; 3 molecules; 0.07 eV in the final-state part alone). In tests on Al, Cu or Ru, a line moved by 0.02 eV on average and 0.07 at most with the holes twice as far apart, at the same coverage (6 holes, in PBEsol); by 0.01 eV on average and 0.02 at most with a finer k-mesh (6 holes, in PBEsol); by 0.04 eV on average and 0.14 at most with a cutoff of 600 eV and exact projectors (6 holes, in r²SCAN). At the top of a tall species the holes' distance moved one by 0.11 eV. No thicker slab of a metal was tested. No shift of a surface species from a free molecule was checked against measurements, and such a one also has the error of the face's vacuum level. The lines are for this coverage, and include the field of the species in the other cells. In three PBEsol tests outside metals, a quarter of the coverage moved a line by 0.14 to 0.37 eV, or 14 to 27% of the species' change to the vacuum level. A line also depends on its structure: bonds 0.02 Å shorter moved one molecule's Hf 4f by 0.22 eV.", "substrate": {"about": "Its own lines are of a hole in a supercell of 96 atoms of the bulk crystal, at the slab's calculated lattice. The scales' crystals have lattices of their own, so even a pure metal's line can differ a little from the one that sets its scale.", "binding_energy_eV": {"Ru 3d5/2": {"r²SCAN": 279.99, "RPBE": 280.0, "PBEsol": 279.99}}, "clean_face's_work_function_eV": {"r²SCAN": 5.05, "RPBE": 4.87, "PBEsol": 5.17}, "work_function_with_the_species_in_r²SCAN_eV": 3.6}, "lines": [{"line": "Si 2p3/2", "atom": "Si1", "which_is": "Si in SiMe3(OEt), bonded to O and 3 C", "atoms_like_it_with_itself": 1, "bond_lengths_ang": {"O": [1.69], "C": [1.85, 1.86, 1.87]}, "height_over_the_clean_face's_outermost_heavy_atom_ang": 3.5, "doubt": "With a hole in every cell the work function is under 2 eV, so the species probably draws too many electrons. In one such test, putting the holes twice as far apart cut those by 30%, and the line by 0.11 eV.", "binding_energy_eV": {"r²SCAN": 101.35, "RPBE": 101.28, "PBEsol": 101.17}, "shifts": [{"from": "free SiMe3(OEt)'s Si bonded to O and 3 C", "eV": {"r²SCAN": 0.16, "RPBE": 0.0, "PBEsol": 0.11}, "initial-state_part_in_r²SCAN_eV": 1.93, "final-state_part_in_r²SCAN_eV": -1.77}], "in_r²SCAN": {"bader_charge_without_and_with_the_hole_e": [2.89, 2.2], "species'_gain_of_bader_electrons_with_the_hole": 0.39, "correction_for_the_hole's_images_already_included_eV": -0.12}}, {"line": "O 1s", "atom": "O2", "which_is": "O in SiMe3(OEt), bonded to C and Si, and to Ru of the surface", "atoms_like_it_with_itself": 1, "bond_lengths_ang": {"C": [1.44], "Si": [1.69], "surface Ru": [2.36]}, "height_over_the_clean_face's_outermost_heavy_atom_ang": 2.4, "binding_energy_eV": {"r²SCAN": 532.42, "RPBE": 532.34, "PBEsol": 532.39}, "shifts": [{"from": "free SiMe3(OEt)'s O bonded to C and Si", "eV": {"r²SCAN": 0.13, "RPBE": -0.04, "PBEsol": 0.14}, "initial-state_part_in_r²SCAN_eV": 2.57, "final-state_part_in_r²SCAN_eV": -2.44}], "in_r²SCAN": {"bader_charge_without_and_with_the_hole_e": [-1.36, -0.82], "species'_gain_of_bader_electrons_with_the_hole": 0.37, "correction_for_the_hole's_images_already_included_eV": -0.05}}, {"line": "C 1s", "atom": "C3", "which_is": "C in SiMe3(OEt), bonded to 3 H and Si", "atoms_like_it_with_itself": 3, "bond_lengths_ang": {"H": [1.09, 1.09, 1.09], "Si": [1.87]}, "height_over_the_clean_face's_outermost_heavy_atom_ang": 5.2, "doubt": "With a hole in every cell the work function is under 2 eV, so the species probably draws too many electrons. In one such test, putting the holes twice as far apart cut those by 30%, and the line by 0.11 eV. The hole draws much of an electron from the slab, although it lies over 4 Å above the surface. That state may be weak in a spectrum, whose main line would then lie higher.", "binding_energy_eV": {"r²SCAN": 285.17, "RPBE": 285.1, "PBEsol": 285.02}, "shifts": [{"from": "free SiMe3(OEt)'s C bonded to 3 H and Si", "eV": {"r²SCAN": 0.45, "RPBE": 0.23, "PBEsol": 0.38}, "initial-state_part_in_r²SCAN_eV": 1.71, "final-state_part_in_r²SCAN_eV": -1.26}], "in_r²SCAN": {"bader_charge_without_and_with_the_hole_e": [-0.72, -1.41], "species'_gain_of_bader_electrons_with_the_hole": 0.52, "range_of_the_like_atoms'_initial-state_shifts_from_this_one_eV": [-0.23, 0.14], "correction_for_the_hole's_images_already_included_eV": -0.17}}, {"line": "C 1s", "atom": "C4", "which_is": "C in SiMe3(OEt), bonded to 2 H, O and C", "atoms_like_it_with_itself": 1, "bond_lengths_ang": {"H": [1.1, 1.11], "O": [1.44], "C": [1.5]}, "height_over_the_clean_face's_outermost_heavy_atom_ang": 2.9, "binding_energy_eV": {"r²SCAN": 286.31, "RPBE": 286.22, "PBEsol": 286.15}, "shifts": [{"from": "free SiMe3(OEt)'s C bonded to 2 H, O and C", "eV": {"r²SCAN": -0.68, "RPBE": -0.84, "PBEsol": -0.69}, "initial-state_part_in_r²SCAN_eV": 1.86, "final-state_part_in_r²SCAN_eV": -2.54}], "in_r²SCAN": {"bader_charge_without_and_with_the_hole_e": [0.42, -0.61], "species'_gain_of_bader_electrons_with_the_hole": 0.43, "correction_for_the_hole's_images_already_included_eV": -0.05}}, {"line": "C 1s", "atom": "C5", "which_is": "C in SiMe3(OEt), bonded to 3 H and C", "atoms_like_it_with_itself": 1, "bond_lengths_ang": {"H": [1.09, 1.09, 1.1], "C": [1.5]}, "height_over_the_clean_face's_outermost_heavy_atom_ang": 3.3, "binding_energy_eV": {"r²SCAN": 284.77, "RPBE": 284.75, "PBEsol": 284.62}, "shifts": [{"from": "free SiMe3(OEt)'s C bonded to 3 H and C", "eV": {"r²SCAN": -0.7, "RPBE": -0.86, "PBEsol": -0.73}, "initial-state_part_in_r²SCAN_eV": 1.61, "final-state_part_in_r²SCAN_eV": -2.31}], "in_r²SCAN": {"bader_charge_without_and_with_the_hole_e": [-0.01, -1.13], "species'_gain_of_bader_electrons_with_the_hole": 0.37, "correction_for_the_hole's_images_already_included_eV": -0.08}}, {"line": "Ru 3d5/2", "atom": "Ru6", "which_is": "surface Ru bonded to 9 Ru, and to O of the species", "atoms_like_it_with_itself": 1, "bond_lengths_ang": {"Ru": "2.62 to 2.73", "species O": [2.36]}, "height_over_the_clean_face's_outermost_heavy_atom_ang": 0.1, "binding_energy_eV": {"r²SCAN": 279.75, "RPBE": 279.74, "PBEsol": 279.79}, "shifts": [{"from": "the substrate's own line", "eV": {"r²SCAN": -0.25, "RPBE": -0.25, "PBEsol": -0.21}, "initial-state_part_in_r²SCAN_eV": -0.17, "final-state_part_in_r²SCAN_eV": -0.08}], "in_r²SCAN": {"bader_charge_without_and_with_the_hole_e": [0.09, -0.18], "correction_for_the_hole's_images_already_included_eV": 0.0}}], "agreement_of_the_functionals": {"shifts_whose_sign_they_agree_on": 4, "shifts_whose_sign_they_disagree_on": 0, "other_shifts_within_0.1_eV_of_zero_in_one_or_more": 2, "their_mean_span": "0.15 eV, or 39% of the shifts' mean size"}, "clean_face's_top_atoms'_binding_energies_in_r²SCAN_eV": ["Ru bonded to 9 Ru, 0.0 Å deep: 279.65", "Ru bonded to 12 Ru, 2.0 Å deep: 280.16"], "structure": {"about": "In Å, with z along the outward normal. The atoms with lines are numbered, and the rest of the species and the slab's nearest atoms follow.", "cell_ang": [[10.788, 0.0, 0.0], [-5.394, 9.343, 0.0], [0.0, 0.0, 23.0]], "atoms": ["Si1 0.00 0.00 0.00", "O2 1.08 0.75 -1.07", "C3 0.80 -0.17 1.68", "C4 1.88 1.83 -0.54", "C5 3.27 1.37 -0.18", "Ru6 0.93 0.63 -3.42", "C -1.55 1.02 0.12", "H -2.22 0.61 0.87", "H -1.33 2.06 0.38", "H -2.09 1.04 -0.83", "H 1.10 0.78 2.12", "H 1.67 -0.83 1.64", "H 0.07 -0.63 2.35", "C -0.32 -1.70 -0.67", "H -1.08 -1.67 -1.48", "H 0.60 -2.19 -1.00", "H -0.78 -2.36 0.08", "H 3.26 0.66 0.65", "H 3.75 0.88 -1.04", "H 3.89 2.23 0.09", "H 1.36 2.29 0.31", "H 1.91 2.62 -1.32", "Ru -0.43 -1.74 -3.46", "Ru 2.28 2.98 -3.49", "Ru 3.65 0.61 -3.49", "Ru -0.41 1.39 -5.53", "Ru 0.93 -0.93 -5.52", "Ru 2.27 1.39 -5.53", "Ru -1.80 0.64 -3.49", "Ru -0.44 2.97 -3.49", "Ru 2.30 -1.73 -3.49", "Ru -3.15 -1.72 -3.49", "Ru -4.46 5.27 -3.49", "Ru 3.61 5.27 -3.49", "Ru -3.12 2.96 -3.49", "Ru -5.81 2.97 -3.49", "Ru -4.46 0.61 -3.49", "Ru -4.47 -4.05 -3.49"]}, "run_times": ["the ground state of a slab in VASP, in PBEsol and then RPBE and then r²SCAN (85 atoms): 1,961 s on 16 vCPUs (AMD EPYC).", "a core hole of a slab in VASP, in PBEsol and then RPBE and then r²SCAN, 6 runs (85 atoms): 1,558 to 2,380 s each on 16 vCPUs (AMD EPYC, Intel Xeon)."]}